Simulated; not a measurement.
{"formula": "Ba2YCu2CoO7", "space_group": "Pmmm", "property": "surface energy and work function", "of": {"face": "(0 1 0)", "terminations": ["Cu2CoO4, with Ba2YO3 at 1.93 Å beneath it as cut", "Ba2YO3, with Cu2CoO4 at 1.93 Å beneath it as cut"]}, "method": {"name": "r²SCAN on a slab", "program": "dft", "known_error": "In our r²SCAN tests on four faces of Fe and Ni, work functions were 0.25 to 1.0 eV too low, and Fe's mean surface energy matched measurement; other magnets' are untested."}, "notes": ["The slab was started in the crystal's magnetic order, and no other was tried at the face.", "The surface stress is rough: in our test on one face of a metal, it went from 0.8 to 1.9 N/m with the mesh and the thickness.", "The moments are sizes, for each element's outermost atoms, however deep those lie. Each is within a sphere whose radius is about 0.4 of its atom's shortest bond, so a change in that bond at the face changes the value by that alone.", "The cut breaks 13.4 Ba–O (2.76 to 2.95 Å), 4.5 Cu–O (1.94 Å), 4.5 Y–O (2.41 Å) and 2.2 Co–O (1.93 Å) bonds per nm², for the two new faces together.", "The slab's two sides differ, so its energy and stress are their means, and any pair of numbers is in the order of the terminations.", "The slab's atoms weren't shaken in DFT, so any distortion that orders the orbitals at the face may have been missed. In our tests with a U on six faces whose ions have a choice of orbitals, shaking lowered two surface energies, by 12 and 23%.", "The slab is bare and stoichiometric. A learned potential (PET-OMat) chose its cut and starting positions, from which r²SCAN relaxed it, with its middle held. A reconstruction may have been missed, and no other thickness was tried.", "The remaining notes are on the crystal's structure and ground state.", "r²SCAN binds monovalent Cu in oxides too weakly against divalent Cu and the metal, by about 0.1 eV for each Cu atom in our test against measurement. So it makes Cu₂O unstable against CuO and Cu, though the real one is stable.", "A non-collinear magnetic order, of which none was calculated, may be lower.", "Without a U, r²SCAN can turn an insulating oxide or halide with moments into a metal.", "r²SCAN can give a metal moments that are too large, or that the real one lacks, and can choose the wrong order."], "caution": "Some of these results are doubtful; see the notes after them.", "values": {"mean_surface_energy_J_per_m2": 1.05, "work_function_eV": null, "mean_tensile_surface_stress_averaged_over_directions_N_per_m": 2.3, "outer_atoms_move_out_from_slab_middle_A": [{"Cu": 0.0, "Co": -0.22, "O": {"least": -0.08, "greatest": 0.09}}, {"Ba": -0.13, "Y": -0.18, "O": {"least": -0.1, "greatest": 0.09}}], "moment_within_spheres_of_topmost_atoms_μB": [{"Co": 2.35}, {"Co": 1.57}], "their_moment_within_spheres_in_the_crystal_μB": [{"Co": 2.01}, {"Co": 2.01}]}, "structure": {"cell": {"a": 3.843, "b": 3.868, "c": 11.679}, "sites": [["Ba", "2q", 0, 0, 0.3132], ["Y", "1a", 0, 0, 0], ["Cu", "2t", 0.5, 0.5, 0.1358], ["Co", "1h", 0.5, 0.5, 0.5], ["O", "1d", 0.5, 0, 0.5], ["O", "2r", 0, 0.5, 0.1227], ["O", "2s", 0.5, 0, 0.1224], ["O", "2t", 0.5, 0.5, 0.3483]], "relaxed_in": "r²SCAN", "starting_structure": "a calculated one from the Materials Project", "slab": {"atoms": 78, "thickness_A": 11.6, "surface_cell": {"a": 7.69, "b": 12.3, "gamma": 71.8}}}, "ground_state": {"method": "r²SCAN", "program": "dft", "energy_above_hull_meV_per_atom": 32, "magnetic_order": "antiferromagnetic"}, "notes_on_the_results": {"notes": ["The crystal has next to no gap, but the slab has one of 0.44 eV, and its Fermi level is taken at the middle of that. So its levels are unreliable, and aren't given as values.", "By its gap, even the slab's middle seems to have lost the crystal's carriers. So the surface energy and stress may depend on the slab's thickness, and needn't be a thick crystal's.", "In r²SCAN+U (U = 2.3 eV on Co) the crystal has a gap of 0.09 eV. Here it's relaxed and cut without the U, which our slabs keep only for closed shells, or for magnets with a clear gap. The slab's d or f electrons may still have settled in other orbitals than the crystal's, which isn't checked directly."]}, "run_times": {"this_property": ["The learned potential PET-OMat, first guess at the structure, which DFT may not use (26 atoms): 8 s on 4 vCPUs (AMD EPYC).", "The learned potential PET-OMat, screening and relaxations of candidate slabs, 4 runs: from 90 s (at most 96 atoms, 1 face) to 6.5 min (at most 142 atoms, 6 faces) on 16 vCPUs (AMD EPYC), summing to 13 min.", "r²SCAN relaxation in a fixed cell, 5 runs (spin-polarised, cell with vacuum): from 3.1 min (26 atoms, 50 k-points, 5 steps) to 17 min (78 atoms, 15 k-points, 6 steps) on 16 vCPUs (Intel Xeon), summing to 50 min.", "r²SCAN single point, 9 runs (spin-polarised): from 3.1 min (26 atoms, 672 k-points) to 24 min (78 atoms, 40 k-points, cell with vacuum) on 16 vCPUs, summing to 1.8 h.", "r²SCAN single point with band energies (78 atoms, 40 k-points, bands at 17 k-points, spin-polarised, cell with vacuum): 17 min on 16 vCPUs (Intel Xeon).", "Together these used 50 vCPU-hours.", "These runs were for 5 cuts of its faces together."]}}